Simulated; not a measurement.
{"formula": "CaLuAgS3", "space_group": "C2/m", "property": "band gap", "method": {"name": "HSE06, without phonons or spin–orbit coupling, but for the values that name the coupling", "program": "dft", "known_error": "In our tests on 80 compounds of Cu or Ag, HSE06 missed the measured gap by 0.35 eV on average, and was usually too narrow."}, "notes": ["Coordinates of k are in the reciprocal axes of the conventional cell."], "structure": {"cell": {"a": 16.907, "b": 3.833, "c": 8.185, "beta": 103.85}, "sites": [["Ag", "4i", 0.0245, 0, 0.7153], ["Ca", "4i", 0.3678, 0, 0.9279], ["Lu", "4i", 0.3344, 0, 0.411], ["S", "2a", 0, 0, 0], ["S", "2d", 0, 0.5, 0.5], ["S", "4i", 0.1716, 0, 0.3588], ["S", "4i", 0.1842, 0, 0.8262]], "relaxed_in": "r²SCAN", "starting_structure": "a calculated one from the Open Quantum Materials Database"}, "values": {"band_gap_eV": 1.66, "gap_type": "indirect", "valence_top_at": "Γ", "conduction_bottom_at": "zone-boundary point k = (1, 0, 0)", "least_direct_gap_eV": 1.71, "least_direct_gap_at": "zone-boundary point k = (1, 0, 0)", "band_gap_with_spin_orbit_eV": 1.65}, "ground_state": {"method": "r²SCAN", "program": "dft", "energy_above_hull_meV_per_atom": 43, "band_gap_eV": 1.04, "magnetic_order": "none"}, "notes_on_the_results": {"notes": ["The gap with spin–orbit coupling is HSE06's, less the 0.01 eV that the coupling takes from the gap in r²SCAN on this structure."]}, "run_times": {"this_property": ["HSE06 single point with band energies (12 atoms, 80 k-points, bands at 1 k-point): 43 s on 16 vCPUs (Intel Xeon).", "r²SCAN+SOC single point with band energies (12 atoms, 36 k-points, with a search for the band edges over many further k-points): 17 s on 16 vCPUs (Intel Xeon).", "Together these used 16 vCPU-minutes.", "Of these, the runs added for a study of the band edges with spin–orbit coupling (methods run: r²SCAN+SOC) used 4.5 vCPU-minutes.", "A calculation may also rest on runs that weren't added for it."]}}